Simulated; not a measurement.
{"formula": "BaSn2O3", "space_group": "Cmcm", "property": "spin–orbit splittings at the band edges", "method": {"name": "r²SCAN with spin–orbit coupling", "program": "dft", "known_error": "In our tests on 11 semiconductors with no atom heavier than tellurium, r²SCAN's split-off energies were typically 5% under the measured ones (in Carrier and Wei, arXiv:cond-mat/0403409), while its gaps are usually too narrow, and its spin splittings have had only one test against measurement (Sakano et al., arXiv:1205.3005)."}, "notes": ["The bands, and so the gap, were made self-consistent with spin–orbit coupling, with no atom moved.", "The crystal has an inversion, which with time reversal keeps every level twofold, so no band's spins are split.", "Coordinates of k are in the reciprocal axes of the conventional cell."], "caution": "The crystal's structure or ground state is in some doubt; see the notes after the results.", "structure": {"cell": {"a": 6.272, "b": 9.735, "c": 8.184}, "sites": [["Ba", "4c", 0, -0.0011, 0.25], ["Sn", "8f", 0, 0.3369, 0.5047], ["O", "4c", 0, 0.7068, 0.25], ["O", "8e", 0.2829, 0, 0]], "relaxed_in": "r²SCAN", "starting_structure": "a calculated one from the Open Quantum Materials Database"}, "values": {"r²SCAN_gap_without_the_coupling_eV": 0.99, "r²SCAN_gap_with_the_coupling_eV": 0.99, "valence_top_at": "near k = (0, 0.65, 0)", "conduction_bottom_at": "zone-boundary point k = (0, 1, 0)", "valence_spin_splitting_meV": 0, "valence_spin_splitting_coefficient_α_eV_Å": 0, "conduction_spin_splitting_meV": 0, "conduction_spin_splitting_coefficient_α_eV_Å": 0}, "ground_state": {"method": "r²SCAN", "program": "dft", "energy_above_hull_meV_per_atom": 88, "magnetic_order": "none"}, "notes_on_the_results": {"notes": ["Without the coupling, neither edge is a threefold level that lies clear of the other bands, so no split-off energy is given.", "The remaining notes are on the crystal's structure and ground state.", "Another structure of this formula, one from OQMD in space group C2/c, lies 5 meV per atom below the crystal.", "At its size, the gap in r²SCAN is typically 20 to 40% too narrow, by our tests, and can be under half the real one."]}, "run_times": {"this_property": ["r²SCAN+SOC single point with band energies (12 atoms, 48 k-points, with a search for the band edges over many further k-points): 13 s on 16 vCPUs (AMD EPYC)."]}}